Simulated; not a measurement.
{"formula": "SrPt4ZnSb", "space_group": "R-3", "property": "plasma frequency and Fermi velocity", "method": {"name": "r²SCAN", "program": "The DFT code and BoltzTraP2 26.3.1", "known_error": "In our tests on 28 metals, its plasma frequencies missed the measured ones by 13% in the median and were mostly too high, most of all in the magnets Fe and FeSn, at 1.7 and 2.6 times the measured."}, "notes": ["BoltzTraP2 interpolated the bands from 454 irreducible k-points. The sums over the Fermi surface are at 300 K, without spin–orbit coupling. The plasma frequency is Drude's, unscreened. All electrons are taken to have one mean free path λ, which isn't calculated. Correlations that make electrons heavier are left out."], "structure": {"cell": {"a": 5.453, "c": 30.312}, "sites": [["Sr", "3a", 0, 0, 0], ["Sr", "3b", 0, 0, 0.5], ["Pt", "6c", 0, 0, 0.1881], ["Pt", "18f", 0.0006, 0.4556, 0.0689], ["Zn", "6c", 0, 0, 0.3334], ["Sb", "6c", 0, 0, 0.1048]], "relaxed_in": "r²SCAN", "starting_structure": "a calculated one, made by putting other elements into a structure from the Materials Project or the Crystallography Open Database and relaxing it with the learned potential PET-OMat"}, "values": {"plasma_frequency_eV": 2.21, "rms_fermi_velocity_1e5_m_per_s": 4.01, "resistivity_times_mean_free_path_1e-16_ohm_m2": 43.5, "lowest_plasma_frequency_eV": 1.9, "highest_plasma_frequency_eV": 2.73, "resistivity_times_mean_free_path_along_best_axis_1e-16_ohm_m2": 32.9, "resistivity_times_mean_free_path_along_worst_axis_1e-16_ohm_m2": 51.8}, "ground_state": {"method": "r²SCAN", "program": "dft", "energy_above_hull_meV_per_atom": 19, "magnetic_order": "none"}, "notes_on_the_results": {"notes": ["The plasma frequency is 1.90 eV in the ab plane and 2.73 along c, with a root mean square of 2.21. On their own k-mesh, these sums have 0.22 states per eV and atom at the Fermi level.", "The resistivity times λ is 51.8 × 10⁻¹⁶ Ω m² in the ab plane and 32.9 along c, with a harmonic mean of 43.5."]}, "run_times": {"this_property": ["r²SCAN single point with band energies, 5 runs (14 atoms, 196 k-points): from 16 s (bands at 148 k-points) to 44 s (bands at 454 k-points) on 16 vCPUs, summing to 2.5 min.", "BoltzTraP2, band interpolation and Boltzmann transport, 3 runs (14 atoms, 5 bands): from 3 s (58 irreducible k-points) to 4 s (454 irreducible k-points) on 4 vCPUs (Intel Xeon), summing to 10 s.", "Together these used 41 vCPU-minutes."]}}